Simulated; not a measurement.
{"formula": "Sr2ScAlO5", "space_group": "Ima2", "property": "band gap under pressure", "method": {"name": "r²SCAN, from cells of slightly less and more volume with the shape and atoms relaxed, at 0 K", "program": "dft", "known_error": "In our tests of r²SCAN on nine mostly stiff crystals without moments, the gap's dE/d ln V was on average 1.0 eV from the measured one and its dE/dP 7 meV per GPa, though a soft crystal's error per GPa can be many times that."}, "notes": ["The remaining notes are on the crystal's structure and ground state.", "The gap in r²SCAN is typically 20 to 30% too narrow, by our tests."], "caution": "Some of these results are doubtful; see the notes after them.", "values": {"gap_slope_with_pressure_meV_per_GPa": null, "gap_slope_with_log_volume_eV": null, "least_direct_gap_slope_with_log_volume_eV": null, "hydrostatic_bulk_modulus_GPa": 120}, "structure": {"cell": {"a": 14.793, "b": 5.899, "c": 5.667}, "sites": [["Sr", "8c", 0.1147, 0.0177, 0], ["Sc", "4a", 0, 0, 0.4964], ["Al", "4b", 0.25, 0.5741, 0.0169], ["O", "4b", 0.25, 0.6981, 0.3066], ["O", "8c", 0.0132, 0.7478, 0.248], ["O", "8c", 0.1475, 0.0692, 0.4848]], "relaxed_in": "r²SCAN", "starting_structure": "a guess, made by putting other elements into another crystal's structure, and relaxing or resizing it with learned potentials"}, "ground_state": {"method": "r²SCAN", "program": "dft", "energy_above_hull_meV_per_atom": 0, "band_gap_eV": 3.88, "magnetic_order": "none"}, "notes_on_the_results": {"notes": ["With 2% less and more volume (steps of 0.02 in ln V), and the shape and atoms relaxed, the pressure changes by +2.49 and −2.30 GPa, which is a bulk modulus of 120 GPa. Each 1% of volume changes a by 0.45%, b by 0.27% and c by 0.28%.", "The r²SCAN gap changes by +4 meV when squeezed and by −15 meV when stretched. Those make no single slope. The squeezed side alone gives a dE/d ln V of −0.22 eV and the stretched side −0.77, and neither counts as a result.", "The least direct gap changes by +5 meV when squeezed and by −16 meV when stretched. Those make no single slope. The squeezed side alone gives a dE/d ln V of −0.23 eV and the stretched side −0.80, and neither counts as a result."]}, "run_times": {"this_property": ["r²SCAN relaxation in a fixed cell, 6 runs (18 atoms, 147 k-points): from 15 s (1 step) to 30 s (5 steps) on 16 vCPUs (AMD EPYC), summing to 2.1 min.", "r²SCAN single point with band energies, 3 runs (18 atoms, bands at 47 k-points): from 10 s (36 k-points) to 12 s (32 k-points) on 16 vCPUs (AMD EPYC), summing to 32 s.", "Together these used 43 vCPU-minutes."]}}